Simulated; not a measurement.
{"formula": "YRuRh2C", "space_group": "P4/mmm", "property": "Bader charges", "method": {"name": "r²SCAN, with Bader's analysis of the density", "program": "our DFT code", "known_error": "In our tests on over 100 crystals, our DFT code's and VASP's mean charges of an element differed by 0.01 e in the median, and by about 0.3 e at most, in perchlorates, where our DFT code's match a calculation with all the electrons."}, "notes": ["A Bader charge is not an oxidation state: in a salt it's usually smaller, and in an alloy it also counts how the atoms share the space.", "Our own script averages the atoms' charges, and gives any maximum of the density on a bond between two like atoms of a non-metal or metalloid to those atoms.", "Electrons between the atoms, as in an electride, count as an atom's unless the density has a maximum there."], "structure": {"cell": {"a": 4.161, "c": 4.113}, "sites": [["Y", "1a", 0, 0, 0], ["Ru", "1c", 0.5, 0.5, 0], ["Rh", "2e", 0, 0.5, 0.5], ["C", "1d", 0.5, 0.5, 0.5]], "relaxed_in": "r²SCAN", "starting_structure": "a calculated one from the Alexandria database"}, "values": {"mean_charges_e": {"Y": 1.71, "Ru": -0.17, "Rh": -0.33, "C": -0.89}, "mean_basin_volumes_Å3": {"Y": 13.1, "Ru": 16.8, "Rh": 16.8, "C": 7.8}}, "ground_state": {"method": "r²SCAN", "program": "our DFT code", "energy_above_hull_meV_per_atom": 38, "magnetic_order": "none"}, "run_times": {"this_property": ["Our DFT code, r²SCAN single point with Bader charges (5 atoms, 1,152 k-points): 30 s on 4 vCPUs (AMD EPYC)."]}}